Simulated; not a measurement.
{"property": "formation energy and charge levels of a defect in a 2D semiconductor or insulator", "host": "monolayer MoSe₂ (2H)", "formula": "MoSe2", "defect": "F on a site of Se beside F on a site of Se across the layer", "symbol": "F_Se–F_Se(across)", "series": ["Atoms on a site of Se, beside another of the same across the layer, in monolayer MoSe₂, with what is put in changing", "Monolayers with F on the site of an anion beside F on the site of an anion across the layer, with the host changing"], "method": "Plane-wave PAW DFT in our DFT code, on a free-standing monolayer that repeats only in its plane, with no symmetry and no vibrations. r²SCAN+rVV10 made 84 rough relaxations in a cell of 48 sites at one k-point, from different sites, remade bonds, random moves and net spins, and from the lowest neutral shapes among 120 relaxations in a learned potential. The search had no starts from the learned potential PET-MAD. In 3,051 other cases its starts gave a neutral form over 0.1 eV (4% of a typical gap) below the other first starts' in 1.0%, and such a form of another defect in 2.4%. That test covered only neutral states. r²SCAN+rVV10 relaxed the lowest few at each charge in the main cell of 108 sites at Γ, and HSE06, which has no dispersion here, relaxed the lowest few of those, and each charge's shape at the next. r²SCAN+rVV10 also tried HSE06's lowest. rev-vdW-DF2 relaxed only r²SCAN+rVV10's lowest, or failing that HSE06's. Each of these three functionals has its own lattice, which is held. Forces were brought under 0.025 eV/Å. The charges from −2 to +2 were tried. The screened hybrid is a single point on HSE06's structure. It is r²SCAN with a share of exact exchange that follows the sheet's calculated screening, from 6% at short range to 100% at long range. Spin–orbit coupling is only in the values that name it, which are single points with any moment along the normal. Each listed charge's lowest state in the main cell was tested by our DFT code's search for lower electronic states. A charged cell is corrected to a lone defect by our own form of the dielectric-slab correction (after Komsa and others, Phys. Rev. X 4, 031044), with r²SCAN+rVV10's static polarisabilities and the far atoms' potentials.", "lab_check_and_known_error": "This kind missed its lab check for levels, sites and ionisation energies, and passed it for the type of doping. The levels were measured by tunnelling in Mo and W dichalcogenides on substrates, while these sheets are free, and are themselves uncertain by 0.1 to 0.35 eV. With spin–orbit shifts added, HSE06's one-electron levels missed 21 measured depths by 0.30 eV on average (14% of the gap, against a mark of 10%), mostly by being shallower, and ordered 87% of clearly different pairs rightly. Its charge transition levels missed 12 by 0.29 eV (15%), the screened hybrid's by 0.27 (14%), and both ordered only 55% rightly. HSE06 had the measured type of doping in 24 of 26 cases, and the site, shape or spin in 10 of 14, some of them measured on thicker crystals, and two hosts' ionisation energies missed by 3% on average. Before doubtful measurements were set aside those were 25 of 29, 10 of 15 and, for three hosts, 6%. No formation energy was checked against a measurement. In r²SCAN+rVV10, and mostly in Mo and W dichalcogenides, a cell about twice as large moved formation energies and levels by 0.02 eV on average (under 1% of the mean energy or gap), though a shallow carrier's can move by 0.2. In that functional VASP repeated 49 formation energies to 0.02 eV on average (0.7% of their mean size), and 99 levels to under 0.01 eV (0.3% of the gap). In 59 cases from across this kind, a search with three times the starts found an HSE06 state that was over 0.1 eV lower (4% of a typical gap) at 10 of 195 charges, by up to 0.85 eV, though at none in a Mo or W dichalcogenide.", "definitions": "A defect counts as named while its guests stay near their sites and no other atom leaves its own by most of a bond. Other defects of the same atoms, such as swaps, weren't searched in full. Charge transition levels are thermodynamic, between the lowest shapes and spins found at each charge, and include the weakly screened energy of charging a sheet in vacuum. Of the band gaps, only the screened hybrid's and G₀W₀'s have that energy too, so a level just beyond another method's edge (a negative depth) can be inside a free sheet's gap. The screened hybrid's depths can be a few tenths of an eV too large, as its gap is mostly wider than G₀W₀'s and lacks spin–orbit coupling. A substrate or a dielectric would narrow the gap, and make donors and acceptors shallower. A carrier spreads over the cell if its mean weight on the outer half of the atoms is over 60% of that on all. A charge that is only such a carrier isn't counted, and a method that doesn't hold a charge has no value for its levels. A defect that is positive at mid-gap acts as a donor, and one that is negative as an acceptor, while a neutral one may still be a deep trap. There two charges are given where a level lies within 0.1 eV, and a neutral defect's spread carrier counts as given up. The screening length is 2π times the in-plane polarisability. One-electron levels are Kohn–Sham eigenvalues above that method's valence band, aligned by the far atoms with no charge correction. They're among the ten bands on either side of the last filled one, less those that spread over the cell. Without spin or spin–orbit coupling each holds two electrons. HSE06's solid reservoirs have r²SCAN+rVV10's cells, which are scaled to its own minimum unless they hold layers, chains or molecules. In a limit that is rich in one of the host's elements, the monolayer sets the other's, and no further compound is considered. A method in which the monolayer is unstable against its elements has no such limits. Heights count from the bent sheet, and nearest atoms are in Å from the defect's middle, with z along the normal. Moments are Hirshfeld's. A small v is a vacancy.", "notes": ["F_Se–F_Se(across)(0) has another spin within 0.05 eV in HSE06, so its spin is undecided.", "F_Se–F_Se(across)(-1) has another spin within 0.05 eV in HSE06, so its spin is undecided.", "F_Se–F_Se(across)(-1) ended with other moments in rev-vdW-DF2 than it started with.", "In HSE06 the level to the charge -2 lies well inside the conduction band, and isn't listed.", "In HSE06 the charge +2 is stable over less than 0.15 eV, which is within the method's error."], "host_values": {"lattice_constants_Å": {"HSE06": [3.281], "r²SCAN+rVV10": [3.304], "rev-vdW-DF2": [3.304]}, "bonds_in_HSE06_Å": {"Mo–Se": [2.51]}, "band_gap_eV": {"HSE06": 1.98, "screened hybrid": 2.44, "r²SCAN+rVV10": 1.57, "rev-vdW-DF2": 1.49, "r²SCAN+rVV10 with spin–orbit coupling": 1.46, "G₀W₀ from r²SCAN, on HSE06's structure": 2.18}, "valence_band_from_the_vacuum_eV": {"HSE06": -5.72, "screened hybrid": -5.99, "r²SCAN+rVV10": -5.58, "rev-vdW-DF2": -5.53, "r²SCAN+rVV10 with spin–orbit coupling": -5.48}, "static_screening_length_in_r²SCAN+rVV10_Å": 49.5, "carriers_trapped_by_the_perfect_sheet": {"about": "In the same cells and methods, the sheet with no defect was searched for a pair of holes or of electrons that traps itself, from joined atoms and broken bonds, and in HSE06 for a single carrier, from a few distortions. A positive depth means that they are lower trapped than in the band, and a negative one that the state is metastable. No barrier to trapping was calculated, and none of this was checked against a measurement.", "states": [{"carriers": "an electron", "structure_in_HSE06": "No bond is made or broken. The largest moment is 0.53 μB, on Mo.", "transition": "(0/-1)", "below_the_conduction_band_eV": {"HSE06": -0.29, "screened hybrid": -0.07}}]}, "formation_energy_eV_per_formula_unit": {"HSE06": -2.31, "r²SCAN+rVV10": -2.05, "rev-vdW-DF2": -1.85}}, "formation_energy_when_neutral_eV": {"from F₂ gas and solid Se (P3_121)": {"HSE06": -1.28, "r²SCAN+rVV10": -1.97, "rev-vdW-DF2": -1.6}, "on the two limits": "They are lower bounds, since a guest's own compounds with the host's elements may form first, which can raise them by several eV.", "Mo-rich, with F from F₂ gas": {"HSE06": -3.59, "r²SCAN+rVV10": -4.02, "rev-vdW-DF2": -3.45}, "Se-rich, with F from F₂ gas": {"HSE06": -1.28, "r²SCAN+rVV10": -1.97, "rev-vdW-DF2": -1.6}}, "energy_to_part_it_into_its_two_neutral_defects_eV": {"HSE06": 0.25, "r²SCAN+rVV10": 0.24, "rev-vdW-DF2": 0.26}, "charge_with_the_Fermi_level_at_mid_gap": {"HSE06": "0", "screened hybrid": "+1 or 0", "r²SCAN+rVV10": "+1 or 0", "rev-vdW-DF2": "+1 or 0"}, "charges_stable_within_the_gap": {"HSE06": [2, 1, 0, -1], "screened hybrid": [2, 1, 0, -1]}, "charge_transition_levels": [{"transition": "(+2/+1)", "from_the_vacuum_eV": {"HSE06": -5.62, "screened hybrid": -5.57, "r²SCAN+rVV10": -5.61, "rev-vdW-DF2": -5.62, "r²SCAN+rVV10 with spin–orbit coupling": -5.6}, "above_the_valence_band_eV": {"HSE06": 0.1, "screened hybrid": 0.42, "r²SCAN+rVV10": -0.03, "rev-vdW-DF2": -0.09, "r²SCAN+rVV10 with spin–orbit coupling": -0.12}, "below_the_conduction_band_eV": {"HSE06": 1.88, "screened hybrid": 2.02, "r²SCAN+rVV10": 1.6, "rev-vdW-DF2": 1.58, "r²SCAN+rVV10 with spin–orbit coupling": 1.58}}, {"transition": "(+1/0)", "from_the_vacuum_eV": {"HSE06": -4.85, "screened hybrid": -4.8, "r²SCAN+rVV10": -4.81, "rev-vdW-DF2": -4.74, "r²SCAN+rVV10 with spin–orbit coupling": -4.8}, "above_the_valence_band_eV": {"HSE06": 0.88, "screened hybrid": 1.18, "r²SCAN+rVV10": 0.77, "rev-vdW-DF2": 0.79, "r²SCAN+rVV10 with spin–orbit coupling": 0.68}, "below_the_conduction_band_eV": {"HSE06": 1.1, "screened hybrid": 1.25, "r²SCAN+rVV10": 0.8, "rev-vdW-DF2": 0.7, "r²SCAN+rVV10 with spin–orbit coupling": 0.79}}, {"transition": "(0/-1)", "from_the_vacuum_eV": {"HSE06": -3.99, "screened hybrid": -3.94, "r²SCAN+rVV10": -4.0, "rev-vdW-DF2": -3.96, "r²SCAN+rVV10 with spin–orbit coupling": -3.99}, "above_the_valence_band_eV": {"HSE06": 1.73, "screened hybrid": 2.05, "r²SCAN+rVV10": 1.58, "rev-vdW-DF2": 1.57, "r²SCAN+rVV10 with spin–orbit coupling": 1.49}, "below_the_conduction_band_eV": {"HSE06": 0.25, "screened hybrid": 0.39, "r²SCAN+rVV10": -0.01, "rev-vdW-DF2": -0.08, "r²SCAN+rVV10 with spin–orbit coupling": -0.03}}], "agreement_of_the_methods": "HSE06, r²SCAN+rVV10 and rev-vdW-DF2 agree on the sign of the formation energy from the elements, and span 0.69 eV, or 35% of the largest. HSE06, screened hybrid, r²SCAN+rVV10 and rev-vdW-DF2 agree on its charge at mid-gap, though a level lies close to there. From the vacuum, the 4 functionals' (+2/+1) levels span 0.05 eV, or 3% of HSE06's gap. From the vacuum, the 4 functionals' (+1/0) levels span 0.11 eV, or 6% of HSE06's gap. From the vacuum, the 4 functionals' (0/-1) levels span 0.06 eV, or 3% of HSE06's gap.", "states": [{"charge": 2, "method": "HSE06", "net_spin_μB": 0, "structure": "One F lies 0.47 Å inwards from a site of Se, with 3 Mo at 2.18 Å. One F lies 0.47 Å inwards from a site of Se, with 3 Mo at 2.18 Å. The two sites are 3.30 Å apart, one above the other. The F and the other F are 2.36 Å apart.", "Bader_charges_e": ["F -0.73", "F -0.73"], "one_electron_levels_in_the_gap_eV": {"HSE06": ["1.46 (×2): empty, 71% on Mo, 25% on Se", "1.62: empty, 61% on Mo, 26% on Se, 13% on F", "1.90: empty, 66% on Mo, 26% on Se, 8% on F"], "r²SCAN+rVV10 with spin–orbit coupling": ["0.94 (×4): empty", "1.02 (×2): empty", "1.33 (×2): empty"]}, "charge_correction_eV": 2.82, "nearest_atoms": ["F 0.00 0.00 1.18", "F 0.00 0.00 -1.18", "Mo 0.00 -1.83 0.00", "Mo -1.59 0.92 0.00", "Mo 1.59 0.92 0.00", "Se -1.64 2.78 1.65", "Se -1.64 2.78 -1.65", "Se 1.59 -2.81 1.65", "Se 1.59 -2.81 -1.65", "Se 3.23 0.03 1.65", "Se 3.23 0.03 -1.65", "Se 1.64 2.78 1.65", "Se 1.64 2.78 -1.65", "Se -3.23 0.03 1.65", "Se -3.23 0.03 -1.65", "Se -1.59 -2.81 1.65", "Se -1.59 -2.81 -1.65"]}, {"charge": 1, "method": "HSE06", "net_spin_μB": 1, "structure": "One F lies 0.47 Å inwards from a site of Se, with 3 Mo at 2.18 and 2.21 (×2) Å. One F lies 0.47 Å inwards from a site of Se, with 3 Mo at 2.18 and 2.21 (×2) Å. The two sites are 3.30 Å apart, one above the other. The F and the other F are 2.36 Å apart.", "largest_moments_μB": ["Mo 0.57", "Mo 0.56", "Mo -0.22"], "Bader_charges_e": ["F -0.74", "F -0.74"], "one_electron_levels_in_the_gap_eV": {"HSE06": ["0.55: up, filled, 68% on Mo, 27% on Se, 5% on F", "1.63: up, empty, 76% on Mo, 21% on Se", "1.72: up, empty, 62% on Mo, 26% on Se, 12% on F", "1.94: up, empty, 70% on Mo, 25% on Se, 6% on F", "1.73: down, empty, 78% on Mo, 20% on Se", "1.87: down, empty, 62% on Mo, 25% on Se, 12% on F", "1.91: down, empty, 75% on Mo, 23% on Se"], "r²SCAN+rVV10 with spin–orbit coupling": ["0.56: filled", "1.08: empty", "1.19 (×2): empty", "1.28: empty", "1.35: empty", "1.39: empty"]}, "charge_correction_eV": 0.71, "nearest_atoms": ["F -0.01 0.00 1.18", "F 0.01 0.00 -1.18", "Mo 0.00 -1.83 0.00", "Mo -1.66 0.85 0.00", "Mo 1.66 0.84 0.00", "Se -1.59 -2.82 -1.65", "Se -1.59 -2.82 1.65", "Se 1.59 -2.82 1.65", "Se 1.59 -2.82 -1.65", "Se 1.64 2.75 1.63", "Se 1.63 2.75 -1.64", "Se -1.64 2.75 -1.64", "Se -1.64 2.76 1.64", "Se -3.26 -0.02 -1.67", "Se 3.26 -0.02 1.67", "Se -3.26 -0.02 1.67", "Se 3.27 -0.02 -1.67"], "next_states_found": [{"higher_by_eV": {"HSE06": 0.0}, "net_spin_μB": 1, "structure": "One F lies 0.38 Å inwards and 0.24 Å sideways from a site of Se, with 2 Mo at 2.12 Å. From it, that site's other neighbours are 1 Mo at 2.57 Å. One F lies 0.52 Å inwards and 0.05 Å sideways from a site of Se, with 3 Mo at 2.15 and 2.19 (×2) Å. The two sites are 3.30 Å apart, one above the other. The F and the other F are 2.42 Å apart."}]}, {"charge": 0, "method": "HSE06", "net_spin_μB": 2, "structure": "One F lies 0.52 Å inwards from a site of Se, with 3 Mo at 2.16 and 2.22 (×2) Å. One F lies 0.38 Å inwards and 0.30 Å sideways from a site of Se, with 2 Mo at 2.14 Å. From it, that site's other neighbours are 1 Mo at 2.60 Å. The two sites are 3.30 Å apart, one above the other. The F and the other F are 2.42 Å apart.", "largest_moments_μB": ["Mo 0.92", "Mo 0.64", "Mo 0.64", "Mo -0.26", "Mo -0.09", "Mo -0.09", "F 0.07"], "Bader_charges_e": ["F -0.75", "F -0.76"], "one_electron_levels_in_the_gap_eV": {"HSE06": ["0.44: up, filled, 63% on Mo, 28% on Se, 8% on F", "0.69: up, filled, 69% on Mo, 26% on Se, 5% on F", "1.84: up, empty, 77% on Mo, 20% on Se"], "r²SCAN+rVV10 with spin–orbit coupling": ["0.66: filled", "0.86: filled", "1.30: empty"]}, "nearest_atoms": ["F -0.14 0.08 1.13", "F 0.14 -0.08 -1.27", "Mo -0.17 -1.80 -0.04", "Mo 1.47 1.05 -0.04", "Mo -1.78 1.03 0.09", "Se 1.49 -2.76 -1.66", "Se 3.13 0.09 -1.66", "Se -1.76 2.84 -1.62", "Se -3.34 0.10 -1.62", "Se 1.47 -2.73 1.62", "Se 3.10 0.09 1.62", "Se 1.52 2.87 1.65", "Se -1.73 -2.75 1.65", "Se 1.51 2.90 -1.69", "Se -1.76 -2.75 -1.69", "Se -1.74 2.91 1.71", "Se -3.39 0.05 1.71", "Mo 3.15 -1.82 -0.01"], "next_states_found": [{"higher_by_eV": {"HSE06": 0.05}, "net_spin_μB": 0, "structure": "One F lies 0.53 Å inwards from a site of Se, with 3 Mo at 2.17 and 2.21 (×2) Å. One F lies 0.38 Å inwards and 0.33 Å sideways from a site of Se, with 2 Mo at 2.13 Å. From it, that site's other neighbours are 1 Mo at 2.63 Å. The two sites are 3.30 Å apart, one above the other. The F and the other F are 2.42 Å apart. Its moments are opposed (a broken-symmetry state), so this isn't a true gap between multiplets."}, {"higher_by_eV": {"HSE06": 0.05}, "net_spin_μB": 2, "structure": "One F lies 0.48 Å inwards and 0.11 Å sideways from a site of Se, with 3 Mo at 2.13 (×2) and 2.46 Å. One F lies 0.45 Å inwards and 0.14 Å sideways from a site of Se, with 3 Mo at 2.13 (×2) and 2.51 Å. The two sites are 3.30 Å apart, one above the other. The F and the other F are 2.37 Å apart."}]}, {"charge": -1, "method": "HSE06", "net_spin_μB": 3, "structure": "One F lies 0.58 Å inwards from a site of Se, with 3 Mo at 2.17 (×2) and 2.36 Å. One F lies 0.38 Å inwards and 0.26 Å sideways from a site of Se, with 2 Mo at 2.12 Å. From it, that site's other neighbours are 1 Mo at 2.76 Å. The two sites are 3.30 Å apart, one above the other. The F and the other F are 2.35 Å apart.", "largest_moments_μB": ["Mo 1.70", "Mo 0.72", "Mo 0.72", "Mo -0.26", "Mo -0.26", "Mo -0.08", "F 0.06"], "Bader_charges_e": ["F -0.76", "F -0.74"], "one_electron_levels_in_the_gap_eV": {"HSE06": ["0.37: up, filled, 63% on Mo, 31% on Se, 6% on F", "0.81: up, filled, 67% on Mo, 27% on Se, 5% on F", "0.90: up, filled, 73% on Mo, 25% on Se", "0.14: down, filled, 73% on Mo, 25% on Se", "0.38: down, filled, 68% on Mo, 30% on Se"], "r²SCAN+rVV10 with spin–orbit coupling": ["0.03: filled", "0.18: filled", "0.79: filled", "0.92: filled", "1.04: filled"]}, "charge_correction_eV": 0.72, "nearest_atoms": ["F -0.11 0.07 1.06", "F 0.11 -0.07 -1.28", "Mo 0.05 -1.79 -0.05", "Mo 1.58 0.85 -0.05", "Mo -1.97 1.14 0.07", "Se 1.58 -2.80 -1.71", "Se 3.21 0.03 -1.71", "Se 1.49 2.77 1.59", "Se -1.66 -2.68 1.59", "Se 1.47 2.81 -1.63", "Se -1.70 -2.68 -1.63", "Se 1.56 -2.77 1.65", "Se 3.18 0.03 1.65", "Se -3.42 0.07 -1.67", "Se -1.77 2.92 -1.67", "Se -3.45 0.04 1.74", "Se -1.76 2.97 1.74", "Mo 3.20 -1.85 -0.02"], "next_states_found": [{"higher_by_eV": {"HSE06": 0.04}, "net_spin_μB": 1, "structure": "One F lies 0.64 Å inwards and 0.11 Å sideways from a site of Se, with 3 Mo at 2.19, 2.22 and 2.24 Å. One F lies 0.33 Å inwards and 0.36 Å sideways from a site of Se, with 2 Mo at 2.10 Å. From it, that site's other neighbours are 1 Mo at 2.87 Å. The two sites are 3.30 Å apart, one above the other. The F and the other F are 2.38 Å apart. Its moments are opposed (a broken-symmetry state), so this isn't a true gap between multiplets."}]}], "lowest_neutral_shapes_of_the_search": [{"method": "r²SCAN+rVV10, roughly, in the small cell", "above_the_lowest_eV": 0.0, "net_spin_μB": 2, "structure": "One F lies 0.52 Å inwards from a site of Se, with 3 Mo at 2.17, 2.22 and 2.25 Å. One F lies 0.41 Å inwards and 0.26 Å sideways from a site of Se, with 2 Mo at 2.14 Å. From it, that site's other neighbours are 1 Mo at 2.55 Å. The two sites are 3.32 Å apart, one above the other. The F and the other F are 2.41 Å apart."}, {"method": "r²SCAN+rVV10, roughly, in the small cell", "above_the_lowest_eV": 0.2, "net_spin_μB": 0, "structure": "One F lies 0.44 Å inwards and 0.26 Å sideways from a site of Se, with 3 Mo at 2.06, 2.31 and 2.37 Å. One F lies 0.44 Å inwards and 0.11 Å sideways from a site of Se, with 3 Mo at 2.12 (×2) and 2.43 Å. The two sites are 3.32 Å apart, one above the other. The F and the other F are 2.48 Å apart."}, {"method": "r²SCAN+rVV10, roughly, in the small cell", "above_the_lowest_eV": 0.32, "net_spin_μB": 0, "structure": "One F lies 0.11 Å inwards from a site of Se, with 3 Mo at 2.25 Å. One F lies 0.11 Å inwards from a site of Se, with 3 Mo at 2.25 Å. The two sites are 3.32 Å apart, one above the other. Of the host's atoms, these have drawn together: Mo–Mo from 3.30 to 2.82 Å (×2) and Mo–Mo from 3.30 to 2.84 Å. The F and the other F are 3.10 Å apart."}], "run_times": ["r²SCAN+rVV10 single point in our DFT code (48 atoms): 16 s on 4 vCPUs (AMD EPYC).", "r²SCAN+rVV10 rough relaxations of the search, up to eight in turn, in our DFT code, 18 runs (48 atoms): 73 to 2,186 s each on 4 vCPUs (AMD EPYC 9755).", "relaxations with a learned potential, and not DFT (48 atoms): 4 s on one shared H100.", "r²SCAN+rVV10 single point in our DFT code, 7 runs (108 atoms): 47 to 210 s each on 16 vCPUs (AMD EPYC, AMD EPYC 9755, Intel Xeon 6975P-C).", "r²SCAN+rVV10 relaxation in our DFT code, 14 runs (108 atoms): 149 to 643 s each on 16 vCPUs (AMD EPYC 9755).", "HSE06 single point in our DFT code (108 atoms): 20 s on one H200.", "HSE06 relaxation in our DFT code, 19 runs (108 atoms): 14 to 72 s each on one H100.", "HSE06 search for a lower electronic state in our DFT code, 7 runs (108 atoms): 72 to 95 s each on one H100.", "r²SCAN+rVV10 search for a lower electronic state in our DFT code, 8 runs (108 atoms): 743 to 3,932 s each on 16 vCPUs (AMD EPYC 9755).", "screened hybrid single point in our DFT code (108 atoms): 43 s on one H200.", "screened hybrid single point with a search for a lower electronic state in our DFT code, 5 runs (108 atoms): 62 to 182 s each on one H100.", "rev-vdW-DF2 single point in our DFT code (108 atoms): 37 s on 16 vCPUs (AMD EPYC).", "rev-vdW-DF2 relaxation with a search for a lower electronic state in our DFT code, 5 runs (108 atoms): 167 to 937 s each on 16 vCPUs (AMD EPYC 9755).", "r²SCAN+rVV10 spin–orbit single point in our DFT code (108 atoms): 20 s on one H200.", "r²SCAN+rVV10 spin–orbit single point with a search for a lower electronic state in our DFT code, 5 runs (108 atoms): 23 to 74 s each on one H100."]}